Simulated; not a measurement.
{"formula": "GaP", "space_group": "F-43m", "property": "core-level binding energy in X-ray photoemission", "of": {"line": "P 2p3/2"}, "method": {"name": "HSE06 without the valence electrons' spin–orbit coupling, with a core electron taken out of one atom in a supercell of 32 atoms, and the valence electrons relaxed (ΔSCF)", "program": "dft", "known_error": "In our tests without moments, this calculation in HSE06 missed 25 measured lines of B to Ti by 0.45 eV on average, mostly on the low side."}, "notes": ["The hole leaves the supercell charged. The DFT code adds 0.26 eV for its periodic images, with the electrons' permittivity of 9.4 that it gives in r²SCAN.", "Counted from the valence band's top, an energy tells as much of that top as of the atom's charge, and a spectrum that is counted from the Fermi level would lie higher.", "The energies are the calculation's own, with no measured line to set their scale. In the supercell, the DFT code's search for a lower state of the electrons was off. Satellites, vibrations and surfaces are left out.", "The remaining notes are on the crystal's structure and ground state.", "The gap in r²SCAN is typically 20 to 30% too narrow, by our tests."], "structure": {"cell": {"a": 5.452}, "sites": [["Ga", "4a", 0, 0, 0], ["P", "4c", 0.25, 0.25, 0.25]], "relaxed_in": "r²SCAN", "starting_structure": "a measured one from the Crystallography Open Database"}, "values": {"binding_energy_from_the_valence_band_top_eV": 127.98, "counted_from": "the valence band's top"}, "ground_state": {"method": "r²SCAN", "program": "dft", "energy_above_hull_meV_per_atom": 0, "magnetic_order": "none"}, "notes_on_the_results": {"notes": ["The same calculation in plain r²SCAN gives 130.08 eV. Part of that difference is the core's own, and alike in all of the element's crystals."]}, "run_times": {"this_property": ["HSE06 single point (2 atoms, 432 k-points): 7 s on 16 vCPUs (AMD EPYC).", "r²SCAN DFPT permittivity and Born charges with their ground state (2 atoms, 432 k-points, 432-point k-mesh for the density and further k-points of its own for the field's response): 8 s on 4 vCPUs (AMD EPYC).", "pydefect, image-charge correction: 2 s on 4 vCPUs (AMD EPYC).", "HSE06 ΔSCF core-level binding energy from a ground state and a spin-polarised core-hole run (32 atoms, 3×3×3 k-mesh): 5.9 min on 16 vCPUs (AMD EPYC).", "r²SCAN single point (2 atoms, 432 k-points): 3 s on 4 vCPUs (AMD EPYC).", "r²SCAN ΔSCF core-level binding energy from a ground state and a spin-polarised core-hole run (32 atoms, 3×3×3 k-mesh): 25 s on 16 vCPUs (AMD EPYC).", "Together these used 1.7 vCPU-hours."]}}